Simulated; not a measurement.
{"formula": "Zr2O", "space_group": "P4_2/mnm", "property": "relaxed structure and formation energy", "method": {"name": "r²SCAN", "program": "dft", "known_error": "On oxides and halides in our tests, it missed measured formation enthalpies by 0.07 eV per atom and volumes by 1% on average. Its competing phases and elements may have used any of our builds. Put on one zero, their energies agreed within 0.13 meV per atom in nine of ten, but about one magnetic run in fifty ended in another state."}, "notes": ["A learned potential took the relaxation's first steps, and DFT finished it. No distortion of lower symmetry was looked for, except any that an order of spins or orbitals brings, so the crystal may be unstable against one.", "The hull is built from a list of measured and predicted phases of these elements, in the same method. Most of those were relaxed by a learned potential and then loosely by DFT, which in a few left the potential's cell as it was.", "In our tests the cohesive energies of 22 transition metals missed by 0.4 eV per atom on average, and a compound carries its elements' errors in proportion.", "The states at the Fermi level are averaged over about 0.1 eV.", "The formation energy is relative to ω-Zr (lower in r²SCAN than its usual form) and O₂ molecules."], "caution": "Some of these results are doubtful; see the notes after them.", "structure": {"cell": {"a": 5.406, "c": 3.29}, "sites": [["Zr", "4f", 0.2889, 0.2889, 0], ["O", "2a", 0, 0, 0]], "relaxed_in": "r²SCAN", "before_relaxation": {"source": "a calculated one from the Alexandria database", "space_group": "P4_2/mnm", "cell": {"a": 5.451, "c": 3.302}, "sites": [["Zr", "4f", 0.2883, 0.2883, 0], ["O", "2a", 0, 0, 0]]}}, "values": {"formation_energy_eV_per_atom": -1.927, "energy_above_hull_meV_per_atom": 58, "cohesive_energy_eV_per_atom": 6.67, "band_gap_eV": 0.0, "states_at_fermi_level_per_eV_per_atom": 0.45, "unenhanced_sommerfeld_coefficient_mJ_per_K2_per_mol_of_atoms": 1.05, "density_g_per_cm3": 6.85, "volume_Å3_per_atom": 16.03, "magnetic_order": "none", "dimensions_of_bonding": 3, "is_polar": false, "nearest_neighbours_Å": {"Zr–O": 2.21}, "neighbours": {"Zr": "3 O (1 at 2.21 and 2 at 2.30 Å) and 11 Zr (8 at 3.19, 1 at 3.23 and 2 at 3.29 Å)", "O": "6 Zr (2 at 2.21 and 4 at 2.30 Å) [OZr₆ octahedron]"}, "lowest_mixture_of_other_formulas": [{"formula": "Zr3O", "space_group": "R-3c", "share_of_atoms": 0.667, "formation_energy_eV_per_atom": -1.52, "structure_is_from": "the Materials Project"}, {"formula": "ZrO", "space_group": "P-62m", "share_of_atoms": 0.333, "formation_energy_eV_per_atom": -2.905, "structure_is_by_analogy": true}], "energy_above_that_mixture_meV_per_atom": 55}, "notes_on_the_results": {"notes": ["In a separate calculation of its elastic constants at 0 K, a strain lowered the structure's energy, so it came out mechanically unstable. These values are for it undistorted.", "Through its 3 O, Zr shares an edge with 1 Zr, and corners with 13 Zr (Zr–O–Zr 90 to 180°).", "The crystal lies 58 meV per atom above another structure of this formula, one from OQMD in space group P-31m. That structure has a formation energy of −1.985 eV per atom and 15.9 Å³ per atom, and is listed with 9 atoms in its primitive cell. On its own mesh of k-points, that structure's gap is zero in r²SCAN.", "No lower state came from starting with parallel spins."]}, "run_times": {"relaxation_and_ground_state": ["The learned potential PET-MAD, first guess at the structure, which DFT may not use (6 atoms): 13 s on 4 vCPUs (AMD EPYC).", "r²SCAN single point, 5 runs (6 atoms): from 5 s (350 k-points, light settings) to 8 s (350 k-points, spin-polarised, light settings) on 4 vCPUs (AMD EPYC), summing to 34 s.", "r²SCAN relaxation (6 atoms, 384 k-points, 4 steps): 9 s on 4 vCPUs (AMD EPYC).", "r²SCAN single point with band energies (6 atoms, 448 k-points, bands at 228 k-points): 11 s on 4 vCPUs (AMD EPYC).", "Together these used 4.5 vCPU-minutes."]}}